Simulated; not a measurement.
{"material": "β-Ga₂O₃/β-AlIn₀.₂₅Ga₀.₇₅O₃ on β-Ga₂O₃(010)", "family": "junctions of β-Ga₂O₃'s alloys", "design": {"substrate": "beta-Ga2O3", "face": "010", "first": "beta-Ga2O3", "second": "beta-AlIn0.25Ga0.75O3"}, "junction": "β-Ga₂O₃/β-AlIn₀.₂₅Ga₀.₇₅O₃ on β-Ga₂O₃(010)", "structure": "β-gallia", "substrate": "β-Ga₂O₃", "face": "(010)", "method": {"program": "dft", "version": "0.2.0 for most permittivities and relaxations of superlattices", "settings": "PAW at 520 eV. Each layer is relaxed in r²SCAN as a strained bulk crystal. Its band edges are those of a dielectric-dependent hybrid, which is PBE0 with its share of exact exchange set once to the inverse of the layer's electronic permittivity in r²SCAN. r²SCAN adds the shifts from a finer k-mesh and from spin–orbit coupling. The potentials at the atoms of an r²SCAN superlattice line up the two layers, whose middles are held while the interfaces relax, and the barriers are the mean of its two interfaces'."}, "check_against_measurements": {"summary": "The barrier for electrons was compared with 10 measured junctions of β-(Al,Ga)₂O₃ on β-Ga₂O₃ (Bhuiyan et al., 2020, 2021 and 2023; Wakabayashi et al., 2018), each a valence offset from photoemission plus measured gaps, with up to 52% Al, which was rounded to eighths. Its mean error was 0.07 eV in a value and 0.12 eV in a change between two junctions, but nine of the ten come from one laboratory and are uncertain by 0.15 to 0.2 eV, and four are on (100), which isn't offered here since its calculated value depends by up to 0.2 eV on where the alloy's cell is cut. The barrier for holes, on which the type of alignment rests, failed its check, and the face's effect, alloys with In or more Al, other substrates and the gaps are unchecked.", "properties": {"barrier for electrons": {"bar": "met", "least_change_taken_as_resolved": "0.2 eV"}}, "failed": {"barrier for holes": "an error in a change of 0.133 eV, against a bar of 0.06 and 0.125 for predicting no change"}}, "warnings": "An alloy is one small ordered cell, the interfaces are undoped, and the atoms don't vibrate. Whether a layer could be grown, or would relax its strain, separate or take another structure, is untested.", "definitions": "The barrier for electrons is the second layer's conduction edge less the first's, and that for holes is the first's valence edge less the second's. Of the four methods, the last is the result, and the only one that the check against measurements speaks of. The substrate only sets the lattice in the plane. Strain is positive under tension, against a lattice that in an alloy is interpolated linearly between calculated ones.", "barriers_from_the_first_layer_into_the_second_eV": {"r²SCAN": {"electrons": 0.582, "holes": -0.164}, "HSE06": {"electrons": 0.514, "holes": -0.138}, "dielectric-dependent hybrid": {"electrons": 0.623, "holes": 0.069}, "that hybrid with spin–orbit coupling": {"electrons": 0.623, "holes": 0.069}}, "calculated_alignment": "between straddling and staggered, as one barrier is under 0.1 eV", "layers": [{"material": "β-Ga₂O₃", "is_an_ordered_model_of_an_alloy": false, "strains_along_the_cell_vectors_in_the_plane_percent": [0.0, 0.0], "principal_strains_in_the_plane_percent": [0.0, 0.0], "strain_along_the_growth_percent": -0.0, "mean_bonds_A": {"Ga–O": 1.998, "Ga–O in tetrahedra": 1.844}, "electronic_permittivity_r2scan": 3.77, "share_of_exact_exchange": 0.265, "orbitals_of_the_edges_r2scan": {"valence": {"O 2p": 0.986, "Ga 4p": 0.005, "Ga 3d": 0.007}, "conduction": {"O 2s": 0.318, "O 2p": 0.009, "Ga 4s": 0.66, "Ga 4p": 0.012}}, "gap_eV": {"r²SCAN": 3.023, "HSE06": 4.17, "dielectric-dependent hybrid": 5.04, "that hybrid with spin–orbit coupling": 5.041}, "structure_before_relaxing_A": {"symbols": ["O", "O", "O", "O", "O", "O", "O", "O", "O", "O", "O", "O", "Ga", "Ga", "Ga", "Ga", "Ga", "Ga", "Ga", "Ga"], "cell": [[5.809, 0.0, 0.0], [-2.925066, 11.899769, 0.0], [0.0, 0.0, 3.039]], "positions": [[0.156354, 1.963462, 0.0], [2.764431, 2.05866, 0.0], [0.04208, 5.902285, 0.0], [2.841854, 5.997484, 0.0], [0.119503, 9.841109, 0.0], [2.72758, 9.936307, 0.0], [4.304387, 0.047599, 1.5195], [1.582036, 3.891225, 1.5195], [4.190113, 3.986423, 1.5195], [-1.306179, 7.913346, 1.5195], [1.301898, 8.008545, 1.5195], [-1.420453, 11.85217, 1.5195], [2.990452, 4.045922, 0.0], [-0.106518, 7.853848, 0.0], [1.356015, 1.903963, 1.5195], [1.527919, 9.995806, 1.5195], [4.354899, 1.070979, 0.0], [-1.470965, 10.82879, 0.0], [-0.008432, 4.878905, 1.5195], [2.892366, 7.020864, 1.5195]]}, "structure_after_relaxing_A": {"symbols": ["O", "O", "O", "O", "O", "O", "O", "O", "O", "O", "O", "O", "Ga", "Ga", "Ga", "Ga", "Ga", "Ga", "Ga", "Ga"], "cell": [[5.809, 0.0, 0.0], [-2.925066, 11.899769, 0.0], [0.0, 0.0, 3.038931]], "positions": [[0.15384, 1.95406, 0.0], [2.766487, 2.062662, 0.0], [0.036774, 5.905395, 0.0], [2.84716, 5.994374, 0.0], [0.117447, 9.837107, 0.0], [2.730094, 9.945709, 0.0], [4.309693, 0.04449, 1.519465], [1.57998, 3.887223, 1.519465], [4.192627, 3.995825, 1.519465], [-1.308693, 7.903944, 1.519465], [1.303954, 8.012546, 1.519465], [-1.425759, 11.855279, 1.519465], [2.983887, 4.061075, 0.0], [-0.099953, 7.838694, 0.0], [1.36258, 1.88881, 1.519465], [1.521354, 10.01096, 1.519465], [4.352297, 1.077577, 0.0], [-1.468363, 10.822192, 0.0], [-0.00583, 4.872308, 1.519465], [2.889764, 7.027461, 1.519465]]}}, {"material": "β-AlIn₀.₂₅Ga₀.₇₅O₃", "is_an_ordered_model_of_an_alloy": true, "strains_along_the_cell_vectors_in_the_plane_percent": [0.73, 0.34], "principal_strains_in_the_plane_percent": [0.07, 0.84], "strain_along_the_growth_percent": -0.52, "mean_bonds_A": {"In–O": 2.131, "Al–O": 1.952, "Ga–O in tetrahedra": 1.841, "Al–O in tetrahedra": 1.796}, "electronic_permittivity_r2scan": 3.4, "share_of_exact_exchange": 0.294, "orbitals_of_the_edges_r2scan": {"valence": {"O 2p": 0.98, "Al 3p": 0.007}, "conduction": {"O 2s": 0.285, "O 2p": 0.092, "In 5s": 0.166, "Al 3s": 0.137, "Al 3p": 0.008, "Ga 4s": 0.296, "Ga 4p": 0.013}}, "gap_eV": {"r²SCAN": 3.441, "HSE06": 4.546, "dielectric-dependent hybrid": 5.732, "that hybrid with spin–orbit coupling": 5.733}, "structure_before_relaxing_A": {"symbols": ["O", "O", "O", "O", "O", "O", "O", "O", "O", "O", "O", "O", "In", "Al", "Al", "Al", "Ga", "Al", "Ga", "Ga"], "cell": [[5.809, 0.0, 0.0], [-2.925066, 11.899769, 0.0], [0.0, 0.0, 3.012804]], "positions": [[0.156354, 1.963462, 0.0], [2.764431, 2.05866, 0.0], [0.04208, 5.902285, 0.0], [2.841854, 5.997484, 0.0], [0.119503, 9.841109, 0.0], [2.72758, 9.936307, 0.0], [4.304387, 0.047599, 1.506402], [1.582036, 3.891225, 1.506402], [4.190113, 3.986423, 1.506402], [-1.306179, 7.913346, 1.506402], [1.301898, 8.008545, 1.506402], [-1.420453, 11.85217, 1.506402], [2.990452, 4.045922, 0.0], [-0.106518, 7.853848, 0.0], [1.356015, 1.903963, 1.506402], [1.527919, 9.995806, 1.506402], [4.354899, 1.070979, 0.0], [-1.470965, 10.82879, 0.0], [-0.008432, 4.878905, 1.506402], [2.892366, 7.020864, 1.506402]]}, "structure_after_relaxing_A": {"symbols": ["O", "O", "O", "O", "O", "O", "O", "O", "O", "O", "O", "O", "In", "Al", "Al", "Al", "Ga", "Al", "Ga", "Ga"], "cell": [[5.809, 0.0, 0.0], [-2.925066, 11.899769, 0.0], [0.0, 0.0, 3.005435]], "positions": [[0.178785, 1.755214, -0.0], [2.671347, 1.874483, 0.0], [0.100165, 6.05882, -0.0], [2.87577, 6.191707, -0.0], [0.088729, 9.864299, 0.0], [2.702485, 9.982857, 0.0], [4.273405, -0.05353, 1.502718], [1.440109, 3.761839, 1.502718], [4.373211, 3.946846, 1.502718], [-1.20286, 7.980113, 1.502718], [1.291338, 8.136985, 1.502718], [-1.465114, 11.731685, 1.502718], [2.954364, 4.066224, 0.0], [-0.051966, 7.949889, -0.0], [1.311528, 1.721195, 1.502718], [1.49962, 10.028781, 1.502718], [4.322254, 0.987859, 0.0], [-1.497701, 10.780213, 0.0], [0.039388, 4.991616, 1.502718], [2.934486, 7.240595, 1.502718]]}}], "superlattice": {"thicknesses_A": {"β-AlIn₀.₂₅Ga₀.₇₅O₃": 10.5, "β-Ga₂O₃": 10.6}, "atoms_held": [2, 5, 9, 12, 16, 19, 22, 25, 29, 32, 36, 39, 44, 47, 50, 53, 58, 61, 64, 67, 71, 74, 78, 81, 85, 88, 93, 96, 100, 103, 107, 110, 113, 116, 121, 124, 127, 130, 135, 138], "structure_before_relaxing_A": {"symbols": ["O", "O", "O", "O", "O", "O", "O", "O", "O", "O", "O", "O", "O", "O", "O", "O", "O", "O", "O", "O", "O", "O", "O", "O", "O", "O", "O", "O", "O", "O", "O", "O", "O", "O", "O", "O", "O", "O", "O", "O", "O", "O", "In", "In", "In", "In", "Al", "Al", "Al", "Al", "Al", "Al", "Al", "Al", "Al", "Al", "Ga", "Ga", "Ga", "Ga", "Al", "Al", "Al", "Ga", "Ga", "Ga", "Ga", "Ga", "Ga", "Ga", "O", "O", "O", "O", "O", "O", "O", "O", "O", "O", "O", "O", "O", "O", "O", "O", "O", "O", "O", "O", "O", "O", "O", "O", "O", "O", "O", "O", "O", "O", "O", "O", "O", "O", "O", "O", "O", "O", "O", "O", "O", "O", "Ga", "Ga", "Ga", "Ga", "Ga", "Ga", "Ga", "Ga", "Ga", "Ga", "Ga", "Ga", "Ga", "Ga", "Ga", "Ga", "Ga", "Ga", "Ga", "Ga", "Ga", "Ga", "Ga", "Ga", "Ga", "Ga", "Ga", "Ga"], "cell": [[5.809, 0.0, 0.0], [-2.925066, 11.899769, 0.0], [0.0, 0.0, 21.155281]], "positions": [[0.178785, 1.755214, -0.0], [0.178785, 1.755214, 3.005435], [0.178785, 1.755214, 6.01087], [0.178785, 1.755214, 9.016305], [2.671347, 1.874483, 3.005435], [2.671347, 1.874483, 6.01087], [2.671347, 1.874483, 9.016305], [0.100165, 6.05882, -0.0], [0.100165, 6.05882, 3.005435], [0.100165, 6.05882, 6.01087], [0.100165, 6.05882, 9.016305], [2.87577, 6.191707, 3.005435], [2.87577, 6.191707, 6.01087], [2.87577, 6.191707, 9.016305], [0.088729, 9.864299, -0.0], [0.088729, 9.864299, 3.005435], [0.088729, 9.864299, 6.01087], [0.088729, 9.864299, 9.016305], [2.702485, 9.982857, 3.005435], [2.702485, 9.982857, 6.01087], [2.702485, 9.982857, 9.016305], [1.348339, 11.846239, 1.502718], [1.348339, 11.846239, 4.508153], [1.348339, 11.846239, 7.513588], [1.440109, 3.761839, 1.502718], [1.440109, 3.761839, 4.508153], [1.440109, 3.761839, 7.513588], [1.440109, 3.761839, 10.519023], [4.373211, 3.946846, 1.502718], [4.373211, 3.946846, 4.508153], [4.373211, 3.946846, 7.513588], [-1.20286, 7.980113, 1.502718], [-1.20286, 7.980113, 4.508153], [-1.20286, 7.980113, 7.513588], [-1.20286, 7.980113, 10.519023], [1.291338, 8.136985, 1.502718], [1.291338, 8.136985, 4.508153], [1.291338, 8.136985, 7.513588], [-1.465114, 11.731685, 1.502718], [-1.465114, 11.731685, 4.508153], [-1.465114, 11.731685, 7.513588], [-1.465114, 11.731685, 10.519023], [2.954364, 4.066224, -0.0], [2.954364, 4.066224, 3.005435], [2.954364, 4.066224, 6.01087], [2.954364, 4.066224, 9.016305], [-0.051966, 7.949889, 3.005435], [-0.051966, 7.949889, 6.01087], [-0.051966, 7.949889, 9.016305], [1.311528, 1.721195, 1.502718], [1.311528, 1.721195, 4.508153], [1.311528, 1.721195, 7.513588], [1.49962, 10.028781, 1.502718], [1.49962, 10.028781, 4.508153], [1.49962, 10.028781, 7.513588], [1.49962, 10.028781, 10.519023], [4.322254, 0.987859, -0.0], [4.322254, 0.987859, 3.005435], [4.322254, 0.987859, 6.01087], [4.322254, 0.987859, 9.016305], [-1.497701, 10.780213, 3.005435], [-1.497701, 10.780213, 6.01087], [-1.497701, 10.780213, 9.016305], [0.039388, 4.991616, 1.502718], [0.039388, 4.991616, 4.508153], [0.039388, 4.991616, 7.513588], [2.934486, 7.240595, 1.502718], [2.934486, 7.240595, 4.508153], [2.934486, 7.240595, 7.513588], [2.934486, 7.240595, 10.519023], [0.15384, 1.95406, 12.038488], [0.15384, 1.95406, 15.077419], [0.15384, 1.95406, 18.11635], [2.766487, 2.062662, 12.038488], [2.766487, 2.062662, 15.077419], [2.766487, 2.062662, 18.11635], [2.766487, 2.062662, 0.0], [0.036774, 5.905395, 12.038488], [0.036774, 5.905395, 15.077419], [0.036774, 5.905395, 18.11635], [2.84716, 5.994374, 12.038488], [2.84716, 5.994374, 15.077419], [2.84716, 5.994374, 18.11635], [2.84716, 5.994374, 0.0], [0.117447, 9.837107, 12.038488], [0.117447, 9.837107, 15.077419], [0.117447, 9.837107, 18.11635], [2.730094, 9.945709, 12.038488], [2.730094, 9.945709, 15.077419], [2.730094, 9.945709, 18.11635], [2.730094, 9.945709, 0.0], [4.309693, 0.04449, 10.519022], [4.309693, 0.04449, 13.557953], [4.309693, 0.04449, 16.596884], [4.309693, 0.04449, 19.635815], [1.57998, 3.887223, 13.557953], [1.57998, 3.887223, 16.596884], [1.57998, 3.887223, 19.635815], [4.192627, 3.995825, 10.519022], [4.192627, 3.995825, 13.557953], [4.192627, 3.995825, 16.596884], [4.192627, 3.995825, 19.635815], [-1.308693, 7.903944, 13.557953], [-1.308693, 7.903944, 16.596884], [-1.308693, 7.903944, 19.635815], [1.303954, 8.012546, 10.519022], [1.303954, 8.012546, 13.557953], [1.303954, 8.012546, 16.596884], [1.303954, 8.012546, 19.635815], [-1.425759, 11.855279, 13.557953], [-1.425759, 11.855279, 16.596884], [-1.425759, 11.855279, 19.635815], [2.983887, 4.061075, 12.038488], [2.983887, 4.061075, 15.077419], [2.983887, 4.061075, 18.11635], [-0.099953, 7.838694, 12.038488], [-0.099953, 7.838694, 15.077419], [-0.099953, 7.838694, 18.11635], [-0.099953, 7.838694, 0.0], [1.36258, 1.88881, 10.519022], [1.36258, 1.88881, 13.557953], [1.36258, 1.88881, 16.596884], [1.36258, 1.88881, 19.635815], [1.521354, 10.01096, 13.557953], [1.521354, 10.01096, 16.596884], [1.521354, 10.01096, 19.635815], [4.352297, 1.077577, 12.038488], [4.352297, 1.077577, 15.077419], [4.352297, 1.077577, 18.11635], [-1.468363, 10.822192, 12.038488], [-1.468363, 10.822192, 15.077419], [-1.468363, 10.822192, 18.11635], [-1.468363, 10.822192, 0.0], [-0.00583, 4.872308, 10.519022], [-0.00583, 4.872308, 13.557953], [-0.00583, 4.872308, 16.596884], [-0.00583, 4.872308, 19.635815], [2.889764, 7.027461, 13.557953], [2.889764, 7.027461, 16.596884], [2.889764, 7.027461, 19.635815]]}, "structure_after_relaxing_A": {"symbols": ["O", "O", "O", "O", "O", "O", "O", "O", "O", "O", "O", "O", "O", "O", "O", "O", "O", "O", "O", "O", "O", "O", "O", "O", "O", "O", "O", "O", "O", "O", "O", "O", "O", "O", "O", "O", "O", "O", "O", "O", "O", "O", "In", "In", "In", "In", "Al", "Al", "Al", "Al", "Al", "Al", "Al", "Al", "Al", "Al", "Ga", "Ga", "Ga", "Ga", "Al", "Al", "Al", "Ga", "Ga", "Ga", "Ga", "Ga", "Ga", "Ga", "O", "O", "O", "O", "O", "O", "O", "O", "O", "O", "O", "O", "O", "O", "O", "O", "O", "O", "O", "O", "O", "O", "O", "O", "O", "O", "O", "O", "O", "O", "O", "O", "O", "O", "O", "O", "O", "O", "O", "O", "O", "O", "Ga", "Ga", "Ga", "Ga", "Ga", "Ga", "Ga", "Ga", "Ga", "Ga", "Ga", "Ga", "Ga", "Ga", "Ga", "Ga", "Ga", "Ga", "Ga", "Ga", "Ga", "Ga", "Ga", "Ga", "Ga", "Ga", "Ga", "Ga"], "cell": [[5.809, 0.0, 0.0], [-2.925066, 11.899769, 0.0], [0.0, 0.0, 21.155281]], "positions": [[0.153188, 1.835089, 0.058345], [0.166762, 1.788942, 3.025692], [0.178785, 1.755214, 6.01087], [0.141093, 1.828219, 8.959227], [2.672874, 1.884407, 3.030321], [2.671347, 1.874483, 6.01087], [2.695655, 1.901667, 8.959752], [0.061287, 5.942607, -0.037929], [0.093949, 6.040917, 2.99663], [0.100165, 6.05882, 6.01087], [0.068474, 6.01558, 9.046505], [2.870897, 6.175235, 3.021753], [2.87577, 6.191707, 6.01087], [2.854112, 6.167141, 8.997823], [0.133972, 9.863602, 0.040359], [0.089748, 9.867531, 3.012507], [0.088729, 9.864299, 6.01087], [0.08334, 9.854408, 9.0241], [2.703142, 9.983611, 3.024062], [2.702485, 9.982857, 6.01087], [2.693154, 9.997615, 9.000127], [1.358479, 11.846332, 1.507467], [1.348339, 11.846239, 4.508153], [1.342143, 11.838512, 7.511125], [1.462534, 3.763861, 1.49136], [1.440109, 3.761839, 4.508153], [1.456992, 3.772258, 7.529444], [1.516661, 3.850299, 10.634971], [4.362925, 3.927626, 1.47791], [4.373211, 3.946846, 4.508153], [4.366455, 3.961618, 7.531894], [-1.231973, 7.974096, 1.564216], [-1.20286, 7.980113, 4.508153], [-1.202511, 7.973225, 7.513892], [-1.258066, 7.943841, 10.477215], [1.294267, 8.118372, 1.575639], [1.291338, 8.136985, 4.508153], [1.287479, 8.128975, 7.509803], [-1.464889, 11.796506, 1.582619], [-1.465114, 11.731685, 4.508153], [-1.466872, 11.739986, 7.505104], [-1.451765, 11.7675, 10.452321], [2.977353, 4.068899, -0.056088], [2.963199, 4.064682, 2.999741], [2.954364, 4.066224, 6.01087], [2.980764, 4.067798, 9.069587], [-0.044029, 7.935229, 3.023149], [-0.051966, 7.949889, 6.01087], [-0.056142, 7.918811, 9.015477], [1.318181, 1.769068, 1.539698], [1.311528, 1.721195, 4.508153], [1.322236, 1.742144, 7.492965], [1.487631, 10.018813, 1.547061], [1.49962, 10.028781, 4.508153], [1.49844, 10.0217, 7.504171], [1.490746, 10.014556, 10.4879], [4.32614, 1.005299, 0.016229], [4.322837, 0.995678, 3.010062], [4.322254, 0.987859, 6.01087], [4.323173, 0.977895, 9.012324], [-1.49843, 10.773609, 3.027331], [-1.497701, 10.780213, 6.01087], [-1.499933, 10.770411, 8.988296], [0.040136, 4.95009, 1.509604], [0.039388, 4.991616, 4.508153], [0.047718, 4.984296, 7.515943], [2.91847, 7.221501, 1.518905], [2.934486, 7.240595, 4.508153], [2.934049, 7.232277, 7.515711], [2.902451, 7.145439, 10.540538], [0.145773, 1.868512, 12.036261], [0.15384, 1.95406, 15.077419], [0.152756, 1.908643, 18.112202], [2.751715, 2.030484, 12.035687], [2.766487, 2.062662, 15.077419], [2.750953, 2.042945, 18.117676], [2.692113, 1.904907, 0.061535], [0.063127, 5.969568, 12.074316], [0.036774, 5.905395, 15.077419], [0.05644, 5.948727, 18.084222], [2.85418, 6.031502, 12.017605], [2.84716, 5.994374, 15.077419], [2.853684, 6.008485, 18.132843], [2.863911, 6.172782, 0.021247], [0.1295, 9.852346, 11.999388], [0.117447, 9.837107, 15.077419], [0.122384, 9.84954, 18.101532], [2.68785, 9.935084, 11.968658], [2.730094, 9.945709, 15.077419], [2.729012, 9.9269, 18.121367], [2.695328, 9.9287, 0.072749], [4.285323, -0.034291, 10.541716], [4.30054, 0.02979, 13.571874], [4.309693, 0.04449, 16.596884], [4.303357, 0.029224, 19.621989], [1.572774, 3.881938, 13.563376], [1.57998, 3.887223, 16.596884], [1.523163, 3.846377, 19.532614], [4.282361, 3.975426, 10.69494], [4.193975, 4.00525, 13.581585], [4.192627, 3.995825, 16.596884], [4.27357, 3.953102, 19.475192], [-1.316885, 7.930958, 13.557603], [-1.308693, 7.903944, 16.596884], [-1.292507, 7.962711, 19.628267], [1.299925, 8.102652, 10.464392], [1.305143, 8.026142, 13.557504], [1.303954, 8.012546, 16.596884], [1.29549, 8.048899, 19.632757], [-1.436913, 11.822936, 13.536188], [-1.425759, 11.855279, 16.596884], [-1.450022, 11.80134, 19.650833], [2.966956, 4.058182, 12.093819], [2.983887, 4.061075, 15.077419], [2.968661, 4.051073, 18.06901], [-0.10197, 7.886141, 12.036562], [-0.099953, 7.838694, 15.077419], [-0.093013, 7.872101, 18.103188], [-0.089223, 7.887378, -0.000391], [1.31453, 1.802604, 10.505671], [1.35563, 1.85748, 13.548059], [1.36258, 1.88881, 16.596884], [1.313521, 1.821989, 19.65124], [1.528512, 10.010206, 13.543613], [1.521354, 10.01096, 16.596884], [1.527889, 10.022526, 19.656064], [4.325258, 1.033586, 12.036884], [4.352297, 1.077577, 15.077419], [4.336157, 1.073058, 18.111915], [-1.493442, 10.790408, 12.006503], [-1.468363, 10.822192, 15.077419], [-1.473536, 10.810143, 18.110508], [-1.490209, 10.799435, 0.039812], [0.011693, 4.947544, 10.558707], [-0.006541, 4.884413, 13.556711], [-0.00583, 4.872308, 16.596884], [0.004975, 4.914277, 19.586041], [2.889244, 7.036564, 13.558816], [2.889764, 7.027461, 16.596884], [2.899536, 7.112547, 19.60894]]}}, "run_times": ["r²SCAN relaxation of a strained layer in the DFT code (20 atoms): 43 s on 16 vCPUs (Intel Xeon).", "r²SCAN bands and permittivity of a strained layer in the DFT code (20 atoms): 545 s on 16 vCPUs (Intel Xeon).", "r²SCAN, HSE06, dielectric-dependent hybrid and spin–orbit levels of a strained layer in the DFT code (20 atoms): 74 s on 16 vCPUs (AMD EPYC).", "r²SCAN relaxation of a strained layer in the DFT code (20 atoms): 32 s on 16 vCPUs (AMD EPYC).", "r²SCAN bands and permittivity of a strained layer in the DFT code (20 atoms): 92 s on 16 vCPUs (AMD EPYC).", "r²SCAN, HSE06, dielectric-dependent hybrid and spin–orbit levels of a strained layer in the DFT code (20 atoms): 115 s on 16 vCPUs (Intel Xeon).", "r²SCAN relaxation of the superlattice (140 atoms): 164 s on 16 vCPUs (Intel Xeon)."]}